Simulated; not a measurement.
{"formula": "Mg2InSn3", "space_group": "Cmmm", "property": "relaxed structure and formation energy", "method": {"name": "r²SCAN", "program": "dft", "known_error": "On alloys and other crystals with few anions or none in our tests, it missed measured formation enthalpies by 0.05 eV per atom and volumes by 1.5% on average. Its competing phases and elements may have used any of our builds. Put on one zero, their energies agreed within 0.13 meV per atom in nine of ten, but about one magnetic run in fifty ended in another state."}, "notes": ["A learned potential took the relaxation's first steps, and DFT finished it. No distortion of lower symmetry was looked for, except any that an order of spins or orbitals brings, so the crystal may be unstable against one.", "The values with spin–orbit coupling rest on a further run, with no atom moved. All the others leave it out.", "The hull is built from a list of measured and predicted phases of these elements, in the same method. Most of those were relaxed by a learned potential and then loosely by DFT, which in a few left the potential's cell as it was.", "The states at the Fermi level are averaged over about 0.1 eV.", "A label such as Sn1 counts that element's sites, in the structure's order.", "The formation energy is relative to hcp Mg, tetragonal In and grey Sn.", "r²SCAN puts grey tin, the reference for Sn, about 0.1 eV per atom too far below white tin, the metal (against the real difference in Mehl et al., arXiv:2010.07168). So a metal's formation energy can be about 0.1 eV too high for each Sn atom, as our fit to measured intermetallics also finds, with a wide scatter. That changes its energy above the hull only where elemental Sn is a competing phase."], "caution": "Some of these results are doubtful; see the notes after them.", "values": {"formation_energy_eV_per_atom": -0.001, "energy_above_hull_meV_per_atom": 129, "cohesive_energy_eV_per_atom": 2.6, "band_gap_eV": 0.0, "states_at_fermi_level_per_eV_per_atom": 0.42, "unenhanced_sommerfeld_coefficient_mJ_per_K2_per_mol_of_atoms": 0.98, "density_g_per_cm3": 5.84, "volume_Å3_per_atom": 24.64, "magnetic_order": "none", "formation_energy_with_spin_orbit_eV_per_atom": 0.0, "band_gap_with_spin_orbit_eV": 0.0, "states_at_fermi_level_with_spin_orbit_per_eV_per_atom": 0.42, "dimensions_of_bonding": 3, "is_polar": false, "nearest_neighbours_Å": {"In–Sn": 3.11, "Mg–Sn": 3.12}, "neighbours": {"Mg": "8 Sn (4 at 3.12, 2 at 3.27 and 2 at 3.34 Å), 2 In at 3.37 Å and 2 Mg at 3.40 Å", "In": "8 Sn (4 at 3.11 and 4 at 3.44 Å) and 4 Mg at 3.37 Å", "Sn1": "4 In at 3.11 Å, 4 Mg at 3.34 Å and 4 Sn at 3.47 Å [cuboctahedron]", "Sn2": "6 Mg (4 at 3.12 and 2 at 3.27 Å), 4 Sn (2 at 3.20 and 2 at 3.47 Å) and 2 In at 3.44 Å [cuboctahedron]"}, "lowest_mixture_of_other_formulas": [{"formula": "Mg2Sn", "space_group": "Fm-3m", "share_of_atoms": 0.5, "formation_energy_eV_per_atom": -0.26, "structure_is_from": "the Materials Project"}, {"formula": "Sn", "share_of_atoms": 0.333}, {"formula": "In", "share_of_atoms": 0.167}], "energy_above_that_mixture_meV_per_atom": 129}, "structure": {"cell": {"a": 4.445, "b": 15.258, "c": 4.359}, "sites": [["Mg", "4i", 0, 0.3342, 0], ["In", "2a", 0, 0, 0], ["Sn", "2c", 0.5, 0, 0.5], ["Sn", "4j", 0, 0.1744, 0.5]], "relaxed_in": "r²SCAN", "before_relaxation": {"source": "a calculated one from the Alexandria database", "space_group": "Cmmm", "cell": {"a": 4.607, "b": 14.839, "c": 4.42}, "sites": [["Mg", "4i", 0, 0.3325, 0], ["In", "2a", 0, 0, 0], ["Sn", "2c", 0.5, 0, 0.5], ["Sn", "4j", 0, 0.1712, 0.5]]}}, "notes_on_the_results": {"notes": ["Another structure of this formula, one from Alexandria in space group P4/mmm, lies 4 meV per atom below the crystal, which counts as a tie, and has nearly the same volume.", "No moments survive from a start with parallel spins."]}, "run_times": {"relaxation_and_ground_state": ["The learned potential PET-MAD, first guess at the structure, which DFT may not use (6 atoms): 15 s on 4 vCPUs (AMD EPYC).", "r²SCAN single point, 3 runs (6 atoms): from 8 s (224 k-points, light settings) to 15 s (75 k-points, spin-polarised) on 4 vCPUs (Intel Xeon), summing to 35 s.", "r²SCAN relaxation (6 atoms, 280 k-points, 6 steps): 28 s on 4 vCPUs (Intel Xeon).", "r²SCAN relaxation (6 atoms, 576 k-points, 10 steps): 41 s on 16 vCPUs (Intel Xeon).", "r²SCAN single point with band energies (6 atoms, 336 k-points, bands at 262 k-points): 13 s on 16 vCPUs (Intel Xeon).", "r²SCAN single point with density of states (6 atoms, 189 k-points, 1,512-point k-mesh for the density of states): 20 s on 4 vCPUs (Intel Xeon).", "r²SCAN+SOC single point with density of states (6 atoms, 189 k-points, 1,512-point k-mesh for the density of states): 50 s on 16 vCPUs (Intel Xeon).", "Together these used 34 vCPU-minutes."]}}